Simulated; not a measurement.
{"formula": "Bi2CdF12", "space_group": "P-1", "property": "band gap", "method": {"name": "HSE06, without phonons or spin–orbit coupling, but for the values that name the coupling", "program": "dft"}, "notes": ["The change that spin–orbit coupling makes to the gap is from HSE06 made self-consistent with it.", "Coordinates of k are in the reciprocal axes of the conventional cell."], "values": {"band_gap_eV": 4.49, "gap_type": "indirect", "valence_top_at": "zone-boundary point k = (0, 0.5, 0)", "conduction_bottom_at": "Γ", "least_direct_gap_eV": 4.53, "least_direct_gap_at": "Γ", "band_gap_with_spin_orbit_eV": 4.52, "least_direct_gap_with_spin_orbit_eV": 4.55}, "structure": {"cell": {"a": 5.048, "b": 5.656, "c": 8.751, "alpha": 104.65, "beta": 90.95, "gamma": 116.13}, "sites": [["Bi", "2i", 0.2263, 0.475, 0.7188], ["Cd", "1a", 0, 0, 0], ["F", "2i", 0.1873, 0.7361, 0.6181], ["F", "2i", 0.2032, 0.7582, 0.2856], ["F", "2i", 0.2184, 0.7298, 0.9328], ["F", "2i", 0.2933, 0.2643, 0.8625], ["F", "2i", 0.2987, 0.2447, 0.5323], ["F", "2i", 0.3238, 0.2801, 0.2184]], "relaxed_in": "r²SCAN+rVV10", "starting_structure": "a guess, made by putting other elements into another crystal's structure, and relaxing or resizing it with learned potentials"}, "ground_state": {"method": "r²SCAN+rVV10", "program": "dft", "energy_above_hull_meV_per_atom": 0, "band_gap_eV": 3.06, "band_gap_with_spin_orbit_eV": 3.09, "magnetic_order": "none"}, "notes_on_the_results": {"on_the_method": {"known_error": "In our tests on ten ionic halides to which it gave 4 to 6 eV, HSE06 was 1.1 to 2.6 eV narrower than the measured band gap."}}, "run_times": {"this_property": ["HSE06 single point with band energies, 2 runs (15 atoms): 8 s (18 k-points, bands at 2 k-points) and 15 s (24 k-points, bands at 8 k-points) on 16 vCPUs (AMD EPYC).", "HSE06+SOC single point with band energies (15 atoms, 18 k-points, bands at 2 k-points): 1.8 min on 16 vCPUs (Intel Xeon).", "Together these used 35 vCPU-minutes."]}}